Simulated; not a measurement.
{"formula": "Zr4CuC2S", "space_group": "P-6m2", "property": "a calculation that gave no result", "of": {"calculation": "magnetocrystalline anisotropy", "settings": {"functional": "r2SCAN", "self-consistent": false}}, "method": {"name": "magnetocrystalline anisotropy, for the crystal as relaxed in r²SCAN", "program": "dft"}, "caution": "The crystal's structure or ground state is in some doubt; see the notes after the results.", "structure": {"cell": {"a": 3.378, "c": 12.795}, "sites": [["Zr", "2g", 0, 0, 0.3571], ["Zr", "2h", "1/3", "2/3", 0.1603], ["Cu", "1a", 0, 0, 0], ["C", "2i", "2/3", "1/3", 0.2592], ["S", "1d", "1/3", "2/3", 0.5]], "relaxed_in": "r²SCAN", "starting_structure": "a calculated one from the Open Quantum Materials Database"}, "ground_state": {"method": "r²SCAN", "program": "dft", "energy_above_hull_meV_per_atom": 94, "magnetic_order": "ferromagnetic", "kind_of_order_is_decided_in_this_method": false}, "notes_on_the_results": {"notes": ["The anisotropy is not settled, since the spins' response to spin–orbit coupling could not be solved.", "The remaining notes are on the crystal's structure and ground state.", "The magnetic order is undecided, since no order with opposed spins was tried. DFT often gives a metal weak moments that the real one lacks, so this one's may not be real."]}, "run_times": {"this_calculation": ["r²SCAN single point with force-theorem magnetic anisotropy, stopped by an error (8 atoms, 363 k-points, spin-polarised): 29 s on 16 vCPUs (Intel Xeon)."]}}